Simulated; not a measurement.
{"formula": "Nb2V3W", "space_group": "R-3m", "property": "Bader charges", "method": {"name": "r²SCAN, with Bader's analysis of the density", "program": "our DFT code", "known_error": "In our tests on over 100 crystals, our DFT code's and VASP's mean charges of an element differed by 0.01 e in the median, and by about 0.3 e at most, in perchlorates, where our DFT code's match a calculation with all the electrons."}, "notes": ["A Bader charge is not an oxidation state: in a salt it's usually smaller, and in an alloy it also counts how the atoms share the space.", "Our own script averages the atoms' charges, and gives any maximum of the density on a bond between two like atoms of a non-metal or metalloid to those atoms.", "Electrons between the atoms, as in an electride, count as an atom's unless the density has a maximum there.", "The values leave out spin–orbit coupling."], "structure": {"cell": {"a": 5.097, "c": 12.538}, "sites": [["Nb", "6c", 0, 0, 0.3755], ["V", "9d", 0.5, 0, 0.5], ["W", "3a", 0, 0, 0]], "relaxed_in": "r²SCAN", "starting_structure": "a calculated one from the Alexandria database"}, "values": {"mean_charges_e": {"Nb": 0.67, "V": 0.13, "W": -1.71}, "mean_basin_volumes_Å3": {"Nb": 16.4, "V": 13.0, "W": 22.3}}, "ground_state": {"method": "r²SCAN", "program": "our DFT code", "energy_above_hull_meV_per_atom": 0, "magnetic_order": "none"}, "run_times": {"this_property": ["Our DFT code, r²SCAN single point with Bader charges (6 atoms, 1,024 k-points): 38 s on 4 vCPUs (AMD EPYC)."]}}